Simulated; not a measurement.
{"formula": "Pb2MnReO6", "space_group": "C2/m", "property": "magnetic moments under pressure", "method": {"name": "r²SCAN+U (U = 1.7 eV on Mn), from cells of slightly less and more volume with the shape and atoms relaxed, at 0 K", "program": "dft", "known_error": "In our tests of r²SCAN on three strongly magnetic metals, the net moment's fall with pressure was within 12% of the measured one in two of them, but three times too small in YFe₂, and in 29 crystals whose d ln m/d ln V was 1 or more, another meta-GGA found no magnetic order in half, and typically differed by a factor of two in the rest."}, "notes": ["The values leave out spin–orbit coupling.", "The remaining notes are on the crystal's structure and ground state.", "The crystal's structure is within 0.1 Å of space group I4/m.", "The magnetic orders were compared without spin–orbit coupling, which is strong on Re, and can change which is lowest.", "r²SCAN+U can choose the wrong magnetic order, or give one to a crystal that really has none."], "caution": "Some of these results are doubtful; see the notes after them.", "structure": {"cell": {"a": 17.798, "b": 8.232, "c": 5.629, "beta": 108.42}, "sites": [["Pb", "4g", 0, 0.2493, 0], ["Pb", "8j", 0.1666, 0.2498, 0.6735], ["Mn", "2c", 0, 0, 0.5], ["Mn", "4i", 0.3333, 0, 0.8302], ["Re", "2d", 0, 0.5, 0.5], ["Re", "4i", 0.1667, 0, 0.1665], ["O", "4h", 0, 0.2652, 0.5], ["O", "4i", 0.0713, 0, 0.8874], ["O", "4i", 0.1058, 0, 0.3896], ["O", "4i", 0.2276, 0, 0.9394], ["O", "4i", 0.2618, 0, 0.4423], ["O", "4i", 0.4046, 0, 0.2217], ["O", "4i", 0.4392, 0, 0.7248], ["O", "8j", 0.1668, 0.2349, 0.1595]], "relaxed_in": "r²SCAN+U (U = 1.7 eV on Mn)", "starting_structure": "a calculated one from the Materials Project"}, "values": {"log_moment_slope_with_log_volume": null, "hydrostatic_bulk_modulus_GPa": null}, "ground_state": {"method": "r²SCAN+U", "program": "dft", "energy_above_hull_meV_per_atom": 18, "magnetic_order": "ferrimagnetic"}, "notes_on_the_results": {"notes": ["Under pressure the structure rearranges, with atoms moving by up to 0.18 Å, so the numbers that follow may be far off, and don't count as results. With 2% less and more volume (steps of 0.02 in ln V), and the shape and atoms relaxed, in the same magnetic order, the pressure changes by +3.19 and −0.90 GPa, which is a bulk modulus of 102 GPa. Each 1% of volume changes a by 0.34%, b by −0.01% and c by 0.64%, and the angles too. The integral of the spin density's size, which is 0.57 μB per atom, changes by −0.48% when squeezed and by +0.31% when stretched, so d ln m/d ln V is 0.20. The net moment doesn't change.", "Its elastic constants didn't settle whether the structure is mechanically stable, and these results are for it with its symmetry kept.", "The remaining notes are on the crystal's structure and ground state.", "The crystal comes out as a metal with its U, which suits insulators: a U favours moments, and an order of charges or orbitals that would open a gap can be missed."]}, "run_times": {"this_property": ["r²SCAN+U relaxation in a fixed cell, 9 runs (30 atoms, 224 k-points, spin-polarised): from 3.4 min (7 steps) to 10 min (20 steps) on 16 vCPUs, summing to 54 min."]}}